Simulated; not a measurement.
{"title": "HCl breaking the last Si–C back bond of (*CH₂)SiF₃, on α-cristobalite SiO₂(101) with 4.9 single silanols per nm²", "sort": "cleavage of the last back bond", "process": "chemical etching, by neutral molecules or atoms in a vacuum, with no ions, light or solvent", "equation": "(*CH₂)SiF₃ + HCl(g) → *CH₃ + SiClF₃(g)", "notation": "A star marks an atom that is bound to the rest of the solid, a dot a dangling bond, and (g) one molecule or atom in the gas.", "surface": "α-cristobalite SiO₂(101) with 4.9 single silanols per nm². In place of one OH, a further Si atom with F, F and F was bound to the surface through CH₂.", "molecules": ["HCl, hydrogen chloride"], "series": [{"series": "A molecule breaks one of a surface atom's bonds (the proton's relay: none; the surface: α-cristobalite SiO₂(101) with 4.9 single silanols per nm²; the site: 1; the bond: to *CH₂ (a back bond); the atom's end groups: F₃; the atom's bonds to the solid: 1; the added atom: Si through CH₂)", "what_changes": "the etchant", "here": "HCl"}, {"series": "A molecule breaks one of a surface atom's bonds (the etchant: HCl; the proton's relay: none; the surface: α-cristobalite SiO₂(101) with 4.9 single silanols per nm²; the site: 1; the bond: to *CH₂ (a back bond); the atom's bonds to the solid: 1; the added atom: Si through CH₂)", "what_changes": "the atom's end groups", "here": "F₃"}], "method": {"slab": "The slab was cut from the bulk crystal, with two sheets of tetrahedra. Its lowest layers are held at the bulk's places, and their cut bonds are capped with H. Its top was annealed with the learned potential PET-MAD-S 1.6, and r²SCAN+rVV10 then chose among several forms. For this record DFT relaxed all but the 40 held atoms of the slab's 117 (Si₃₃CH₁₇O₆₃F₃), in a periodic cell of 12.86 by 12.86 Å at 99° (1.63 nm²) that is 25 Å high. The cell's sides and the held atoms' places were set beforehand, with our DFT code, another plane-wave PAW code.", "dft": "Plane-wave PAW DFT in VASP 6.6.1, with a cutoff of 500 eV, the Γ point alone, Gaussian smearing of 0.01 eV and a dipole correction. Each gas is one molecule in a box, at the same cutoff. The PAW datasets are VASP's C_GW_new, Cl_h, F_GW_new, H_GW, O_GW_new and Si, whose projectors are applied in real space on slabs. Structures were converged on r²SCAN+rVV10's own forces, to 0.03 eV/Å unless a doubt says otherwise, by our optimiser, in which a learned potential only chooses the next point. Each energy is then a single point from a fresh start, with its total moment held at a whole number. Where a closed shell on a slab had orbitals that polarise easily, or a narrow gap, a start with opposed moments was tried too, and a triplet if that won, if the gap was narrow or, in r²SCAN+rVV10, if one atom had filled and empty levels close together. A molecule with a small gap was tried at other total moments. Other methods began from r²SCAN+rVV10's moments, and on a slab kept an open shell's total. The lowest state is given, and that search can miss a lower one. The values in HSE06-D3(BJ), rev-vdW-DF2 and RPBE are such single points on r²SCAN+rVV10's structures, and not those methods' own minima or saddles. RPBE has no dispersion term, so can put a state that dispersion binds, as it does a large adsorbed molecule, far too high. Short launches in RPBE start each run, seed its spins, and print the charges of r²SCAN+rVV10's orbitals, which they then hold still. Their energies and forces, of which VASP can warn, aren't used. HSE06's exact exchange is on VASP's coarser grid (PRECFOCK = Fast), which by an estimate puts about 1% of such cases off by 0.02 to 0.05 eV, or over 10% of a small value.", "search": "Paths were searched with the potential PET-MAD (PET-MAD-S 1.6, learned from r²SCAN without spin), with D3(BJ) added. From 1 choice of reacting atoms it relaxed 159 poses with the bonds half made, tried to climb from 9 of them to saddles, and drove the bonds from 16 other starts, and found 25 paths, repeats included. 3 of the lowest paths were then tried in DFT. The record gives one that runs downhill from the gas if there is one, and otherwise the lowest, preferring those without side reactions. Each saddle has a negative curvature in DFT, and was followed down on both sides. A lower path, or another reaction altogether, may exist. Any barrier between the gas and the path's start wasn't searched for in DFT. Beside those counts, a second search from 25 new starts, with another learned potential, offered DFT two further paths. The lowest product was also sought by a second search, from new starts.", "clusters": "A value “on a cluster” is the slab's in HSE06-D3(BJ), plus the named method's less HSE06-D3(BJ)'s on CH6ClF3Si2, which is cut from each structure around the reacting atoms, with H on its 3 cut bonds. A gas is its own cluster. Those runs are PySCF's, all-electron and scalar-relativistic (X2C), with density fitting and no counterpoise correction. The functionals are in x2c-TZVPPall with added diffuse functions, and the VV10 and rVV10 terms are evaluated on densities that were converged without them. CCSD(T) is on restricted Hartree–Fock orbitals in x2c-TZVPPall, with a frozen core, and without the empty natural orbitals that MP2 and HSE06 hardly fill. MP2 adds those orbitals and the step to x2c-QZVPPall with diffuse functions, without extrapolating. Whatever the cluster leaves out, such as most of a molecule's binding by dispersion, stays the hybrid's. As a test of the cut, the change from r²SCAN+rVV10 to HSE06-D3(BJ) in the barrier differs by 0.01 eV between cluster and slab, or 1% of that value. In six steps of deposition, ωB97M-V's values on a cluster lay a mean 0.07 eV (6%) from its values on the whole slab in our DFT code, mostly binding more, and 0.19 eV (25%) for one adsorption.", "zero_point_terms": "They are harmonic, from the vibrations of 10 atoms at and around the reacting bonds, with all the others held. DFT's are from central differences of 0.03 Å, which soften the turning of an X–H, so that a free H₂'s or HF's reads up to about 200i cm⁻¹. "}, "known_errors": ["Where 17 saddles from the same search were set against experiments, mostly for small molecules on silicon and metals, r²SCAN+rVV10's energy from the gas was off by 0.38 eV on average (70% of their mean size), and too low in 16. Against seven measured activation energies of eliminations from silanes, halodisilanes and germanes in the gas, r²SCAN+rVV10 with zero-point terms was off by 0.18 eV on average (8%), and missed our mark on the changes between like reactions (0.28 eV off, or about 100% of their mean size). On those molecules ωB97M-V (7%) and CCSD(T) (5%) met our marks. The highest step of one atom's removal didn't predict the measured activation energies of eight whole etches of Si and SiO₂, and missed our mark. Three of those, all by halogens or their atoms, had a stage for which no path to a stable product was found, and the other five were off by 0.8 eV on average (about 80%). These checks, and any counts of repeated searches, are from calculations in our DFT code, another code. The quickest 26 of 28 steps that were searched afresh in both codes had the same sort of outcome, though in one a search found only a part of the path. Their r²SCAN+rVV10 barriers and other energies differed by a mean 0.018 eV (under 2%), and by at most 0.05 eV but for two reaction energies (0.13 and 0.28 eV), whose searches probably found different products. The other 2 weren't compared.", "In a random 44 steps with a whole barrier, a harder search from another seed moved that by a mean 0.04 eV (3%), and lowered no highest saddle by over 0.05 eV, but in two it found only a barrier 0.3 or 0.5 eV (5 or 48%) higher. Of eight with a partial or stray path, it lowered one by 1.05 eV (75% of those barriers' mean). Of 11 with no barrier, it gave a saddle in one. ", "Energies are electronic ones, extrapolated to no smearing, with no zero-point, thermal or entropy terms and no spin–orbit coupling. They hold for this slab and coverage, and the slab's size wasn't varied for this case."], "reacting_bonds": {"mechanism_searched": "The reacting Si atom gains Cl, and the C atom from which it parts gains H.", "site_and_mechanism": "directly", "bonds_to_form": ["Si112–Cl118", "C111–H119"], "bonds_to_break": ["Cl118–H119", "Si112–C111"]}, "outcome": "One saddle was found on the path.", "values": [{"quantity": "barrier", "definition": "The energy of the saddle less that of the path's start.", "eV": {"r²SCAN+rVV10": 2.03, "CCSD(T) on a cluster": 2.44, "HSE06-D3(BJ)": 2.18, "rev-vdW-DF2": 2.05, "RPBE": 2.25, "ωB97M-V on a cluster": 2.31}, "agreement": "The slab's 3 methods with dispersion span 0.15 eV, or 7% of r²SCAN+rVV10's value.", "zero_point_term_to_add_eV": {"r²SCAN+rVV10": -0.04}}, {"quantity": "saddle's energy from the gas", "definition": "The energy of the saddle less that of the reactants apart. It's negative where the saddle lies below the gas's level.", "eV": {"r²SCAN+rVV10": 1.59, "CCSD(T) on a cluster": 1.99, "HSE06-D3(BJ)": 1.71, "rev-vdW-DF2": 1.62, "RPBE": 2.09, "ωB97M-V on a cluster": 1.86}, "agreement": "The slab's 3 methods with dispersion agree on the sign, and span 0.12 eV, or 8% of r²SCAN+rVV10's value. RPBE, without dispersion, has the same sign as r²SCAN+rVV10.", "zero_point_term_to_add_eV": {"r²SCAN+rVV10": 0.01}}, {"quantity": "reverse barrier", "definition": "The energy of the saddle less that of the path's end.", "eV": {"r²SCAN+rVV10": 2.32, "CCSD(T) on a cluster": 2.69, "HSE06-D3(BJ)": 2.4, "rev-vdW-DF2": 2.3, "RPBE": 2.81, "ωB97M-V on a cluster": 2.54}, "agreement": "The slab's 3 methods with dispersion span 0.10 eV, or 4% of r²SCAN+rVV10's value.", "zero_point_term_to_add_eV": {"r²SCAN+rVV10": -0.11}}, {"quantity": "adsorption energy", "definition": "The energy of the path's start less that of the reactants apart. It's negative where the gas binds, before it reacts. Only places near the reacting sites were searched.", "eV": {"r²SCAN+rVV10": -0.44, "CCSD(T) on a cluster": -0.45, "HSE06-D3(BJ)": -0.47, "rev-vdW-DF2": -0.43, "RPBE": -0.16, "ωB97M-V on a cluster": -0.45}, "agreement": "The slab's 3 methods with dispersion agree on the sign, and span 0.04 eV, or 9% of r²SCAN+rVV10's value. RPBE, without dispersion, has the same sign as r²SCAN+rVV10.", "zero_point_term_to_add_eV": {"r²SCAN+rVV10": 0.05}}, {"quantity": "reaction energy", "definition": "The energy of the products apart less that of the reactants apart. It's negative where the step releases energy. The surface after was relaxed from this path's end, and may not be in its lowest form.", "eV": {"r²SCAN+rVV10": -0.52, "CCSD(T) on a cluster": -0.48, "HSE06-D3(BJ)": -0.45, "rev-vdW-DF2": -0.51, "RPBE": -0.79, "ωB97M-V on a cluster": -0.47}, "agreement": "The slab's 3 methods with dispersion agree on the sign, and span 0.07 eV, or 13% of r²SCAN+rVV10's value. RPBE, without dispersion, has the same sign as r²SCAN+rVV10.", "zero_point_term_to_add_eV": {"r²SCAN+rVV10": 0.11}}, {"quantity": "reaction energy before anything leaves", "definition": "The energy of the path's end less that of the reactants apart.", "eV": {"r²SCAN+rVV10": -0.73, "CCSD(T) on a cluster": -0.7, "HSE06-D3(BJ)": -0.68, "rev-vdW-DF2": -0.68, "RPBE": -0.72, "ωB97M-V on a cluster": -0.68}, "agreement": "The slab's 3 methods with dispersion agree on the sign, and span 0.05 eV, or 7% of r²SCAN+rVV10's value. RPBE, without dispersion, has the same sign as r²SCAN+rVV10.", "zero_point_term_to_add_eV": {"r²SCAN+rVV10": 0.12}}, {"quantity": "desorption energy of what leaves", "definition": "The energy of the products apart less that of the path's end. It includes the surface's relaxation afterwards, and no barrier to it was searched for.", "eV": {"r²SCAN+rVV10": 0.21, "CCSD(T) on a cluster": 0.22, "HSE06-D3(BJ)": 0.23, "rev-vdW-DF2": 0.17, "RPBE": -0.08, "ωB97M-V on a cluster": 0.22}, "agreement": "The slab's 3 methods with dispersion agree on the sign, and span 0.06 eV, or 29% of r²SCAN+rVV10's value. RPBE, without dispersion, has the opposite sign to r²SCAN+rVV10.", "zero_point_term_to_add_eV": {"r²SCAN+rVV10": -0.02}}], "rate_constants": {"about": "log₁₀ of rates in s⁻¹ over one saddle at one site, by harmonic transition-state theory. Each takes its method's energies, and r²SCAN+rVV10's quantum vibrations of the atoms that the zero-point terms cover, with those under 50 cm⁻¹ raised to that. The spread is that of the methods with dispersion. It isn't the whole error, since tunnelling, other paths, anharmonic motion and the other atoms' entropy are left out. None is given where a barrier is too low for the theory, or from a molecule that the method binds by under 3kT. They haven't been checked against measurements, and aren't rates of growth or etching.", "tables": [{"of": "From the gas over the saddle. It's for a free site and an ideal gas at 1 Torr, and holds while adsorbed molecules mostly desorb again. None is given where they would mostly fill the site.", "rates": [{"celsius": 25, "log10_per_second": {"r²SCAN+rVV10": -24.9, "CCSD(T) on a cluster": -31.6, "HSE06-D3(BJ)": -27.0, "rev-vdW-DF2": -25.4, "RPBE": -33.3, "ωB97M-V on a cluster": -29.3}, "spread_in_decades": 6.7}, {"celsius": 250, "log10_per_second": {"r²SCAN+rVV10": -13.3, "CCSD(T) on a cluster": -17.2, "HSE06-D3(BJ)": -14.5, "rev-vdW-DF2": -13.6, "RPBE": -18.1, "ωB97M-V on a cluster": -15.9}, "spread_in_decades": 3.9}, {"celsius": 600, "log10_per_second": {"r²SCAN+rVV10": -7.1, "CCSD(T) on a cluster": -9.4, "HSE06-D3(BJ)": -7.8, "rev-vdW-DF2": -7.3, "RPBE": -10.0, "ωB97M-V on a cluster": -8.6}, "spread_in_decades": 2.3}]}, {"of": "From the path's start over the saddle. The molecule can desorb instead, so this doesn't rank gases by how readily they react.", "rates": [{"celsius": 25, "log10_per_second": {"r²SCAN+rVV10": -22.1, "CCSD(T) on a cluster": -28.9, "HSE06-D3(BJ)": -24.5, "rev-vdW-DF2": -22.4, "RPBE": -25.6, "ωB97M-V on a cluster": -26.7}, "spread_in_decades": 6.8}, {"celsius": 250, "log10_per_second": {"r²SCAN+rVV10": -7.6, "CCSD(T) on a cluster": -11.5, "HSE06-D3(BJ)": -9.0, "rev-vdW-DF2": -7.8, "RPBE": null, "ωB97M-V on a cluster": -10.2}, "spread_in_decades": 3.9}, {"celsius": 600, "log10_per_second": {"r²SCAN+rVV10": 0.0, "CCSD(T) on a cluster": -2.3, "HSE06-D3(BJ)": -0.8, "rev-vdW-DF2": -0.1, "RPBE": null, "ωB97M-V on a cluster": -1.5}, "spread_in_decades": 2.3}]}, {"of": "Backwards from the path's end over the saddle. The molecule can desorb instead, so this doesn't rank gases by how readily they react.", "rates": [{"celsius": 25, "log10_per_second": {"r²SCAN+rVV10": -26.0, "CCSD(T) on a cluster": -32.2, "HSE06-D3(BJ)": -27.3, "rev-vdW-DF2": -25.6, "RPBE": null, "ωB97M-V on a cluster": -29.7}, "spread_in_decades": 6.6}, {"celsius": 250, "log10_per_second": {"r²SCAN+rVV10": -10.1, "CCSD(T) on a cluster": -13.6, "HSE06-D3(BJ)": -10.8, "rev-vdW-DF2": -9.9, "RPBE": null, "ωB97M-V on a cluster": -12.2}, "spread_in_decades": 3.7}]}]}, "notes": ["A separate search over sites and conformers found no product of this equation alone that lies more than 0.05 eV below this path's."], "states": {"about": "All of these are r²SCAN+rVV10's, unless a key names another method. An atom's number is its place in the cell, and a bonded neighbour is any atom within about 1.3 times the sum of the covalent radii, which at a saddle can be a mere contact. Energies count from the surface before the step, with any arriving gas far away. An imaginary wavenumber is from DFT's curvature along a direction that the optimiser's model gave, so its size is roughly a lower limit. Stiff vibrations are the harmonic ones above 1300 cm⁻¹, of the atoms around the reacting bonds alone. A slab's gap and edges are those of the whole thin slab at its k-points, surface states and underside included, so they aren't the material's own. Where a molecule has no bound empty level, its LUMO is a state of its box. The dipole is the whole cell's, and is positive where its positive end is on top. Bader's charges are from VASP's smooth valence density, in basins that critic2 found, and in tests lay up to 0.23 e from those of our DFT code (about 6% of Si's, and 10% of H's). ", "in_order": [{"state": "the surface before the step", "is": "a minimum", "lengths_Å": {"Si112–C111": 1.82}, "stiff_vibrations_per_cm": [1376, 3018, 3074], "bonded_neighbours_Å": {"C111": "H117 1.10, H116 1.10, Si112 1.82, Si81 1.85", "Si112": "F113 1.58, F115 1.58, F114 1.59, C111 1.82"}, "bader_charges_e": {"C111": -1.5, "Si112": 3.15}, "gap_eV": {"r²SCAN+rVV10": 6.72, "HSE06-D3(BJ)": 7.75}, "band_edges_from_the_vacuum_eV": {"r²SCAN+rVV10": {"highest_filled": -8.29, "lowest_empty": -1.57}, "HSE06-D3(BJ)": {"highest_filled": -9.18, "lowest_empty": -1.43}}, "dipole_e_Å": -0.1, "angles_deg": {"Si112–C111–Si81": 121}}, {"state": "the arriving gas", "is": "a molecule of HCl", "lengths_Å": {"Cl118–H119": 1.28}, "stiff_vibrations_per_cm": [2979], "bonded_neighbours_Å": {"Cl118": "H119 1.28", "H119": "Cl118 1.28"}, "bader_charges_e": {"Cl118": -0.3, "H119": 0.3}, "homo_lumo_gap_eV": {"r²SCAN+rVV10": 7.79, "HSE06-D3(BJ)": 8.3}}, {"state": "the path's start", "is": "a minimum", "energy_eV": -0.44, "lengths_Å": {"Si112–Cl118": 4.46, "C111–H119": 3.45, "Cl118–H119": 1.31, "Si112–C111": 1.82}, "stiff_vibrations_per_cm": [1373, 2469, 3028, 3087], "bonded_neighbours_Å": {"C111": "H116 1.10, H117 1.10, Si112 1.82, Si81 1.84", "Si112": "F113 1.57, F114 1.58, F115 1.59, C111 1.82", "Cl118": "H119 1.31", "H119": "Cl118 1.31"}, "bader_charges_e": {"C111": -1.49, "Si112": 3.15, "Cl118": -0.42, "H119": 0.41, "sum over the atoms from the gas": -0.01}, "gap_eV": {"r²SCAN+rVV10": 6.72, "HSE06-D3(BJ)": 7.69}, "dipole_e_Å": -0.25}, {"state": "the saddle", "is": "a saddle", "energy_eV": 1.59, "lengths_Å": {"Si112–Cl118": 2.41, "C111–H119": 1.22, "Cl118–H119": 1.79, "Si112–C111": 2.03}, "angles_deg": {"H119–Cl118–Si112": 49, "C111–Si112–Cl118": 84, "Cl118–H119–C111": 162, "Si112–C111–H119": 64}, "imaginary_wavenumber_per_cm": 301, "stiff_vibrations_per_cm": [1409, 1594, 2832, 3062], "bonded_neighbours_Å": {"C111": "H117 1.10, H116 1.12, H119 1.22, Si81 1.89, Si112 2.03", "Si112": "F113 1.57, F115 1.59, F114 1.60, H119 1.84, C111 2.03, Cl118 2.41", "Cl118": "Si112 2.41", "H119": "C111 1.22, Si112 1.84"}, "bader_charges_e": {"C111": -1.41, "Si112": 3.17, "Cl118": -0.65, "H119": 0.3}, "gap_eV": {"r²SCAN+rVV10": 6.47, "HSE06-D3(BJ)": 7.3}, "dipole_e_Å": -0.33}, {"state": "the path's end", "is": "a minimum", "energy_eV": -0.73, "lengths_Å": {"Si112–Cl118": 2.0, "C111–H119": 1.09, "Cl118–H119": 3.22, "Si112–C111": 4.09}, "stiff_vibrations_per_cm": [1432, 1441, 3029, 3111, 3122], "bonded_neighbours_Å": {"C111": "H119 1.09, H117 1.09, H116 1.09, Si81 1.83", "Si112": "F113 1.56, F115 1.56, F114 1.57, Cl118 2.00", "Cl118": "Si112 2.00", "H119": "C111 1.09"}, "bader_charges_e": {"C111": -0.78, "Si112": 3.21, "Cl118": -0.73, "H119": 0.06}, "gap_eV": {"r²SCAN+rVV10": 6.55, "HSE06-D3(BJ)": 7.42}, "dipole_e_Å": 0.28}, {"state": "the surface after the step", "is": "a minimum", "lengths_Å": {"C111–H119": 1.09}, "stiff_vibrations_per_cm": [1433, 1441, 3028, 3110, 3119], "bonded_neighbours_Å": {"C111": "H119 1.09, H117 1.09, H116 1.09, Si81 1.83", "H119": "C111 1.09"}, "bader_charges_e": {"C111": -0.71, "H119": 0.04}, "gap_eV": {"r²SCAN+rVV10": 6.63, "HSE06-D3(BJ)": 7.57}, "band_edges_from_the_vacuum_eV": {"r²SCAN+rVV10": {"highest_filled": -7.99, "lowest_empty": -1.37}, "HSE06-D3(BJ)": {"highest_filled": -8.84, "lowest_empty": -1.28}}, "dipole_e_Å": 0.13}, {"state": "the leaving gas", "is": "a molecule of SiClF₃", "lengths_Å": {"Si112–Cl118": 2.0}, "bonded_neighbours_Å": {"Si112": "F115 1.57, F113 1.57, F114 1.57, Cl118 2.00", "Cl118": "Si112 2.00"}, "bader_charges_e": {"Si112": 3.22, "Cl118": -0.74}, "homo_lumo_gap_eV": {"r²SCAN+rVV10": 8.68, "HSE06-D3(BJ)": 9.21}}]}, "structures": {"about": "Positions in Å of the reacting groups and the atoms that hold them, with the vacuum along +z. The minima and saddles are r²SCAN+rVV10's. The slab is periodic in its plane, so two bonded atoms may be printed a cell apart.", "the path's start": "Si81 5.08 12.33 12.80; C111 4.91 11.64 14.50; Si112 4.42 12.85 15.77; F113 4.56 12.28 17.23; F114 5.26 14.18 15.70; F115 2.90 13.28 15.61; H116 4.17 10.83 14.50; H117 5.87 11.19 14.79; Cl118 2.72 8.72 15.70; H119 3.74 8.42 14.93", "the saddle": "Si81 5.07 12.26 12.76; C111 5.01 11.38 14.42; Si112 4.07 12.54 15.78; F113 4.74 12.48 17.20; F114 4.84 13.81 15.18; F115 2.60 13.16 15.65; H116 4.94 10.30 14.12; H117 5.98 11.41 14.94; Cl118 2.92 10.51 16.36; H119 4.14 10.84 15.09", "the path's end": "Si81 5.09 12.31 12.83; C111 4.98 11.54 14.49; Si112 2.19 12.34 17.37; F113 3.36 12.68 18.36; F114 2.44 13.12 16.03; F115 0.84 12.84 17.98; H116 5.89 10.97 14.69; H117 4.88 12.31 15.26; Cl118 2.11 10.37 17.03; H119 4.13 10.85 14.56"}, "run_times": ["relaxations with the learned potential PET-MAD and D3(BJ) (117 atoms): 208 s on 8 vCPUs (AMD EPYC).", "search for the step's paths with the learned potential PET-MAD and D3(BJ) (119 atoms): 1,486 s on 16 vCPUs (Intel Xeon).", "starts for a second search with the learned potential PET-MAD and D3(BJ) (119 atoms): 369 s on 8 vCPUs (AMD EPYC).", "searches for saddles and their ends with a learned potential, and not DFT (119 atoms): 37 s on one shared H100.", "single points on a second search's paths with the learned potential PET-MAD and D3(BJ) (119 atoms): 108 s on 4 vCPUs (AMD EPYC).", "search for the lowest product with the learned potential PET-MAD and D3(BJ) (119 atoms): 415 s on 16 vCPUs (AMD EPYC).", "first guesses at the step's saddles with the learned potential PET-MAD and D3(BJ) (119 atoms): 430 s on 16 vCPUs (AMD EPYC).", "relaxations with a learned potential, and not DFT (114 atoms): 19 s on one shared H100.", "checks of the proposed structures with the learned potential PET-MAD and D3(BJ) (119 atoms): 57 s on 8 vCPUs (AMD EPYC).", "single points of a molecule or a capped cluster in HSE06-D3(BJ), ωB97M-V, r²SCAN+rVV10, in a triple-zeta basis, in PySCF, 7 runs (2 to 13 atoms): 6 to 130 s each on 8 vCPUs (AMD EPYC, Intel Xeon).", "CCSD(T) of a molecule or a capped cluster in a triple-zeta basis, with MP2 in a quadruple-zeta one, in PySCF, 4 runs (2 to 11 atoms): 8 to 146 s each on 8 vCPUs (AMD EPYC).", "CCSD(T) of a molecule or a capped cluster in a triple-zeta basis, with MP2 in a quadruple-zeta one, in PySCF, 3 runs (13 atoms): 169 to 205 s each on 16 vCPUs (Intel Xeon)."]}